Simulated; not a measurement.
{"formula": "Y2W3O12", "space_group": "Pbcn", "property": "Raman spectrum", "method": {"name": "harmonic modes at Γ, from force constants, Born charges and Raman tensors by perturbation theory in r²SCAN, with Placzek's formula for a powder's areas at 532 nm and 300 K, off resonance", "program": "The DFT code, with our own scripts for the modes, their symmetries and their areas", "known_error": "In our tests on 40 insulators, half of 110 measured Raman lines were met within 1.4%, and nine in ten within 7%; the line of largest area was the one that is measured strongest in 8 of 10 crystals (whose spectra we took from memory), and no efficiency was set against a measured one."}, "notes": ["Strongest means of largest area. Widths aren't calculated, and a narrow line may stand taller.", "Only a few kinds of bond are examined in naming a mode's motion, so it may also stretch others.", "The values leave out spin–orbit coupling.", "The remaining notes are on the crystal's structure and ground state.", "A real form can lie above another if it is made at high pressure or temperature. DFT can also misrank two forms, as r²SCAN puts rutile above anatase, and hcp Co above bcc.", "In a wide-gap oxide of Ti, V, Nb, Ta, Mo or W, the gap in r²SCAN is typically 0 to 15% below the measured edge of absorption, by our tests."], "caution": "Some of these results are doubtful; see the notes after them.", "values": {"lines_allowed_by_symmetry": 102, "strongest_line_cm-1": 1019, "strongest_line_percent_of_area": 26, "strongest_line_efficiency_1e-9_per_cm_per_sr": 110, "total_efficiency_1e-9_per_cm_per_sr": 400, "lines": [{"frequency_cm-1": 30, "symmetry": "B1g", "area_percent_of_strongest": null, "kinetic_energy_and_motion": "O 53%, W 44%; shifts WO₄ groups"}, {"frequency_cm-1": 32, "symmetry": "B3g", "area_percent_of_strongest": null, "kinetic_energy_and_motion": "W 48%, O 37%; shifts WO₄ groups"}, {"frequency_cm-1": 38, "symmetry": "Ag", "area_percent_of_strongest": null, "kinetic_energy_and_motion": "W 53%, O 44%; shifts WO₄ groups"}, {"frequency_cm-1": 42, "symmetry": "B1g", "area_percent_of_strongest": null, "kinetic_energy_and_motion": "O 66%, W 27%; turns WO₄ groups"}, {"frequency_cm-1": 42, "symmetry": "B3g", "area_percent_of_strongest": null, "kinetic_energy_and_motion": "O 53%, W 38%"}, {"frequency_cm-1": 43, "symmetry": "B2g", "area_percent_of_strongest": null, "kinetic_energy_and_motion": "W 58%, O 39%; shifts WO₄ groups"}, {"frequency_cm-1": 52, "symmetry": "B1g", "area_percent_of_strongest": "<1", "kinetic_energy_and_motion": "O 84%; turns WO₄ groups"}, {"frequency_cm-1": 53, "symmetry": "B3g", "area_percent_of_strongest": "<1", "kinetic_energy_and_motion": "W 47%, O 46%; shifts WO₄ groups"}, {"frequency_cm-1": 57, "symmetry": "B2g", "area_percent_of_strongest": "<1", "kinetic_energy_and_motion": "O 71%, Y 16%; turns WO₄ groups"}, {"frequency_cm-1": 57, "symmetry": "B1g", "area_percent_of_strongest": "<1", "kinetic_energy_and_motion": "W 61%, O 29%; shifts WO₄ groups"}, {"frequency_cm-1": 60, "symmetry": "B3g", "area_percent_of_strongest": "<1", "kinetic_energy_and_motion": "O 54%, W 25%, Y 21%"}, {"frequency_cm-1": 62, "symmetry": "Ag", "area_percent_of_strongest": 3, "kinetic_energy_and_motion": "W 47%, O 31%, Y 22%; shifts WO₄ groups"}, {"frequency_cm-1": 66, "symmetry": "Ag", "area_percent_of_strongest": 3, "kinetic_energy_and_motion": "W 54%, O 25%, Y 21%; shifts WO₄ groups"}, {"frequency_cm-1": 68, "symmetry": "B3g", "area_percent_of_strongest": 1, "kinetic_energy_and_motion": "W 61%, O 37%; shifts WO₄ groups"}, {"frequency_cm-1": 68, "symmetry": "B2g", "area_percent_of_strongest": "<1", "kinetic_energy_and_motion": "W 57%, O 40%; shifts WO₄ groups"}, {"frequency_cm-1": 70, "symmetry": "B2g", "area_percent_of_strongest": "<1", "kinetic_energy_and_motion": "O 59%, W 24%, Y 18%"}, {"frequency_cm-1": 72, "symmetry": "B1g", "area_percent_of_strongest": "<1", "kinetic_energy_and_motion": "W 56%, O 24%, Y 20%; shifts WO₄ groups"}, {"frequency_cm-1": 72, "symmetry": "Ag", "area_percent_of_strongest": "<1", "kinetic_energy_and_motion": "O 63%, W 19%, Y 17%; turns WO₄ groups"}, {"frequency_cm-1": 75, "symmetry": "B3g", "area_percent_of_strongest": "<1", "kinetic_energy_and_motion": "W 45%, O 45%; shifts WO₄ groups"}, {"frequency_cm-1": 77, "symmetry": "Ag", "area_percent_of_strongest": 2, "kinetic_energy_and_motion": "W 54%, O 45%; shifts WO₄ groups"}, {"frequency_cm-1": 80, "symmetry": "B2g", "area_percent_of_strongest": "<1", "kinetic_energy_and_motion": "O 51%, W 48%; shifts WO₄ groups"}, {"frequency_cm-1": 87, "symmetry": "B1g", "area_percent_of_strongest": "<1", "kinetic_energy_and_motion": "O 70%, W 17%; turns WO₄ groups"}, {"frequency_cm-1": 93, "symmetry": "Ag", "area_percent_of_strongest": 2, "kinetic_energy_and_motion": "O 75%, W 16%; turns WO₄ groups"}, {"frequency_cm-1": 101, "symmetry": "B1g", "area_percent_of_strongest": "<1", "kinetic_energy_and_motion": "O 51%, W 43%; shifts WO₄ groups"}, {"frequency_cm-1": 108, "symmetry": "B2g", "area_percent_of_strongest": "<1", "kinetic_energy_and_motion": "O 81%, W 16%; turns WO₄ groups"}, {"frequency_cm-1": 109, "symmetry": "B3g", "area_percent_of_strongest": "<1", "kinetic_energy_and_motion": "O 83%, W 16%; turns WO₄ groups"}, {"frequency_cm-1": 117, "symmetry": "B3g", "area_percent_of_strongest": "<1", "kinetic_energy_and_motion": "O 60%, W 32%"}, {"frequency_cm-1": 120, "symmetry": "B1g", "area_percent_of_strongest": 1, "kinetic_energy_and_motion": "W 60%, O 37%; shifts WO₄ groups"}, {"frequency_cm-1": 127, "symmetry": "Ag", "area_percent_of_strongest": "<1", "kinetic_energy_and_motion": "O 87%; turns WO₄ groups"}, {"frequency_cm-1": 131, "symmetry": "B3g", "area_percent_of_strongest": "<1", "kinetic_energy_and_motion": "O 74%; turns WO₄ groups"}, {"frequency_cm-1": 151, "symmetry": "B2g", "area_percent_of_strongest": "<1", "kinetic_energy_and_motion": "W 49%, O 44%; shifts WO₄ groups"}, {"frequency_cm-1": 168, "symmetry": "B1g", "area_percent_of_strongest": "<1", "kinetic_energy_and_motion": "O 62%, Y 29%; turns WO₄ groups"}, {"frequency_cm-1": 173, "symmetry": "Ag", "area_percent_of_strongest": 1, "kinetic_energy_and_motion": "O 71%, W 24%; turns WO₄ groups"}, {"frequency_cm-1": 177, "symmetry": "B2g", "area_percent_of_strongest": 1, "kinetic_energy_and_motion": "O 66%, W 26%; turns WO₄ groups"}, {"frequency_cm-1": 181, "symmetry": "B1g", "area_percent_of_strongest": "<1", "kinetic_energy_and_motion": "O 59%, Y 21%, W 19%"}, {"frequency_cm-1": 186, "symmetry": "B3g", "area_percent_of_strongest": 2, "kinetic_energy_and_motion": "Y 49%, O 43%"}, {"frequency_cm-1": 190, "symmetry": "B1g", "area_percent_of_strongest": "<1", "kinetic_energy_and_motion": "Y 43%, O 40%, W 16%"}, {"frequency_cm-1": 190, "symmetry": "B2g", "area_percent_of_strongest": "<1", "kinetic_energy_and_motion": "Y 76%, O 19%"}, {"frequency_cm-1": 192, "symmetry": "B3g", "area_percent_of_strongest": "<1", "kinetic_energy_and_motion": "O 52%, Y 29%, W 19%"}, {"frequency_cm-1": 201, "symmetry": "Ag", "area_percent_of_strongest": 3, "kinetic_energy_and_motion": "Y 79%, O 16%"}, {"frequency_cm-1": 209, "symmetry": "B1g", "area_percent_of_strongest": "<1", "kinetic_energy_and_motion": "Y 65%, O 33%"}, {"frequency_cm-1": 209, "symmetry": "B2g", "area_percent_of_strongest": "<1", "kinetic_energy_and_motion": "Y 70%, O 26%"}, {"frequency_cm-1": 218, "symmetry": "B3g", "area_percent_of_strongest": "<1", "kinetic_energy_and_motion": "Y 64%, O 24%"}, {"frequency_cm-1": 221, "symmetry": "Ag", "area_percent_of_strongest": 1, "kinetic_energy_and_motion": "Y 63%, O 29%"}, {"frequency_cm-1": 230, "symmetry": "B3g", "area_percent_of_strongest": "<1", "kinetic_energy_and_motion": "Y 57%, O 27%, W 16%"}, {"frequency_cm-1": 231, "symmetry": "Ag", "area_percent_of_strongest": 4, "kinetic_energy_and_motion": "Y 58%, O 29%"}, {"frequency_cm-1": 234, "symmetry": "B1g", "area_percent_of_strongest": "<1", "kinetic_energy_and_motion": "Y 57%, O 32%"}, {"frequency_cm-1": 236, "symmetry": "B2g", "area_percent_of_strongest": "<1", "kinetic_energy_and_motion": "Y 62%, O 28%"}, {"frequency_cm-1": 286, "symmetry": "B1g", "area_percent_of_strongest": "<1", "kinetic_energy_and_motion": "O 83%, W 16%; bends WO₄ groups"}, {"frequency_cm-1": 287, "symmetry": "Ag", "area_percent_of_strongest": "<1", "kinetic_energy_and_motion": "O 86%; bends WO₄ groups"}, {"frequency_cm-1": 291, "symmetry": "B3g", "area_percent_of_strongest": "<1", "kinetic_energy_and_motion": "O 88%; bends WO₄ groups"}, {"frequency_cm-1": 292, "symmetry": "B2g", "area_percent_of_strongest": "<1", "kinetic_energy_and_motion": "O 84%; bends WO₄ groups"}, {"frequency_cm-1": 294, "symmetry": "Ag", "area_percent_of_strongest": "<1", "kinetic_energy_and_motion": "O 89%; bends WO₄ groups"}, {"frequency_cm-1": 295, "symmetry": "B3g", "area_percent_of_strongest": "<1", "kinetic_energy_and_motion": "O 83%, W 15%; bends WO₄ groups"}, {"frequency_cm-1": 301, "symmetry": "B1g", "area_percent_of_strongest": 1, "kinetic_energy_and_motion": "O 87%; bends WO₄ groups"}, {"frequency_cm-1": 305, "symmetry": "B3g", "area_percent_of_strongest": "<1", "kinetic_energy_and_motion": "O 85%; bends WO₄ groups"}, {"frequency_cm-1": 309, "symmetry": "B2g", "area_percent_of_strongest": "<1", "kinetic_energy_and_motion": "O 92%; bends WO₄ groups"}, {"frequency_cm-1": 310, "symmetry": "B1g", "area_percent_of_strongest": 2, "kinetic_energy_and_motion": "O 88%; bends WO₄ groups"}, {"frequency_cm-1": 311, "symmetry": "Ag", "area_percent_of_strongest": 3, "kinetic_energy_and_motion": "O 90%; bends WO₄ groups"}, {"frequency_cm-1": 315, "symmetry": "B3g", "area_percent_of_strongest": "<1", "kinetic_energy_and_motion": "O 92%; bends WO₄ groups"}, {"frequency_cm-1": 316, "symmetry": "B2g", "area_percent_of_strongest": 1, "kinetic_energy_and_motion": "O 90%; bends WO₄ groups"}, {"frequency_cm-1": 323, "symmetry": "Ag", "area_percent_of_strongest": 2, "kinetic_energy_and_motion": "O 95%; bends WO₄ groups"}, {"frequency_cm-1": 324, "symmetry": "B2g", "area_percent_of_strongest": 1, "kinetic_energy_and_motion": "O 93%; bends WO₄ groups"}, {"frequency_cm-1": 326, "symmetry": "Ag", "area_percent_of_strongest": 7, "kinetic_energy_and_motion": "O 96%; bends WO₄ groups"}, {"frequency_cm-1": 328, "symmetry": "B1g", "area_percent_of_strongest": 4, "kinetic_energy_and_motion": "O 89%; bends WO₄ groups"}, {"frequency_cm-1": 329, "symmetry": "B1g", "area_percent_of_strongest": 4, "kinetic_energy_and_motion": "O 89%; bends WO₄ groups"}, {"frequency_cm-1": 329, "symmetry": "B2g", "area_percent_of_strongest": 2, "kinetic_energy_and_motion": "O 96%; bends WO₄ groups"}, {"frequency_cm-1": 331, "symmetry": "Ag", "area_percent_of_strongest": 9, "kinetic_energy_and_motion": "O 85%; bends WO₄ groups"}, {"frequency_cm-1": 335, "symmetry": "B2g", "area_percent_of_strongest": 2, "kinetic_energy_and_motion": "O 89%; bends WO₄ groups"}, {"frequency_cm-1": 335, "symmetry": "B3g", "area_percent_of_strongest": 10, "kinetic_energy_and_motion": "O 98%; bends WO₄ groups"}, {"frequency_cm-1": 338, "symmetry": "B1g", "area_percent_of_strongest": 2, "kinetic_energy_and_motion": "O 87%; bends WO₄ groups"}, {"frequency_cm-1": 341, "symmetry": "B3g", "area_percent_of_strongest": 12, "kinetic_energy_and_motion": "O 88%; bends WO₄ groups"}, {"frequency_cm-1": 343, "symmetry": "Ag", "area_percent_of_strongest": 10, "kinetic_energy_and_motion": "O 95%; bends WO₄ groups"}, {"frequency_cm-1": 349, "symmetry": "B2g", "area_percent_of_strongest": 2, "kinetic_energy_and_motion": "O 95%; bends WO₄ groups"}, {"frequency_cm-1": 353, "symmetry": "Ag", "area_percent_of_strongest": 3, "kinetic_energy_and_motion": "O 95%; bends WO₄ groups"}, {"frequency_cm-1": 354, "symmetry": "B1g", "area_percent_of_strongest": "<1", "kinetic_energy_and_motion": "O 90%; bends WO₄ groups"}, {"frequency_cm-1": 363, "symmetry": "B3g", "area_percent_of_strongest": 2, "kinetic_energy_and_motion": "O 83%; bends WO₄ groups"}, {"frequency_cm-1": 365, "symmetry": "B2g", "area_percent_of_strongest": 4, "kinetic_energy_and_motion": "O 81%; bends WO₄ groups"}, {"frequency_cm-1": 834, "symmetry": "Ag", "area_percent_of_strongest": 25, "kinetic_energy_and_motion": "O 89%; stretches W–O antisymmetrically"}, {"frequency_cm-1": 835, "symmetry": "B3g", "area_percent_of_strongest": 7, "kinetic_energy_and_motion": "O 89%; stretches W–O antisymmetrically"}, {"frequency_cm-1": 836, "symmetry": "B1g", "area_percent_of_strongest": 1, "kinetic_energy_and_motion": "O 89%; stretches W–O antisymmetrically"}, {"frequency_cm-1": 836, "symmetry": "Ag", "area_percent_of_strongest": 32, "kinetic_energy_and_motion": "O 89%; stretches W–O antisymmetrically"}, {"frequency_cm-1": 838, "symmetry": "B3g", "area_percent_of_strongest": 16, "kinetic_energy_and_motion": "O 89%; stretches W–O antisymmetrically"}, {"frequency_cm-1": 838, "symmetry": "B2g", "area_percent_of_strongest": 2, "kinetic_energy_and_motion": "O 89%; stretches W–O antisymmetrically"}, {"frequency_cm-1": 838, "symmetry": "B1g", "area_percent_of_strongest": 5, "kinetic_energy_and_motion": "O 89%; stretches W–O antisymmetrically"}, {"frequency_cm-1": 841, "symmetry": "Ag", "area_percent_of_strongest": 1, "kinetic_energy_and_motion": "O 89%; stretches W–O antisymmetrically"}, {"frequency_cm-1": 842, "symmetry": "B2g", "area_percent_of_strongest": 7, "kinetic_energy_and_motion": "O 89%; stretches W–O antisymmetrically"}, {"frequency_cm-1": 843, "symmetry": "B1g", "area_percent_of_strongest": 20, "kinetic_energy_and_motion": "O 89%; stretches W–O antisymmetrically"}, {"frequency_cm-1": 844, "symmetry": "B3g", "area_percent_of_strongest": "<1", "kinetic_energy_and_motion": "O 89%; stretches W–O antisymmetrically"}, {"frequency_cm-1": 845, "symmetry": "B3g", "area_percent_of_strongest": 15, "kinetic_energy_and_motion": "O 89%; stretches W–O antisymmetrically"}, {"frequency_cm-1": 846, "symmetry": "B2g", "area_percent_of_strongest": 1, "kinetic_energy_and_motion": "O 89%; stretches W–O antisymmetrically"}, {"frequency_cm-1": 847, "symmetry": "B1g", "area_percent_of_strongest": 1, "kinetic_energy_and_motion": "O 89%; stretches W–O antisymmetrically"}, {"frequency_cm-1": 849, "symmetry": "Ag", "area_percent_of_strongest": 5, "kinetic_energy_and_motion": "O 89%; stretches W–O antisymmetrically"}, {"frequency_cm-1": 949, "symmetry": "B2g", "area_percent_of_strongest": 8, "kinetic_energy_and_motion": "O 91%; stretches W–O antisymmetrically"}, {"frequency_cm-1": 968, "symmetry": "B3g", "area_percent_of_strongest": 4, "kinetic_energy_and_motion": "O 92%; stretches W–O antisymmetrically"}, {"frequency_cm-1": 982, "symmetry": "B1g", "area_percent_of_strongest": "<1", "kinetic_energy_and_motion": "O 92%; stretches W–O antisymmetrically"}, {"frequency_cm-1": 1003, "symmetry": "B1g", "area_percent_of_strongest": "<1", "kinetic_energy_and_motion": "O 99%; stretches W–O symmetrically"}, {"frequency_cm-1": 1005, "symmetry": "Ag", "area_percent_of_strongest": 4, "kinetic_energy_and_motion": "O 100%; stretches W–O symmetrically"}, {"frequency_cm-1": 1005, "symmetry": "B2g", "area_percent_of_strongest": "<1", "kinetic_energy_and_motion": "O 99%; stretches W–O symmetrically"}, {"frequency_cm-1": 1012, "symmetry": "B3g", "area_percent_of_strongest": "<1", "kinetic_energy_and_motion": "O 99%; stretches W–O symmetrically"}, {"frequency_cm-1": 1015, "symmetry": "B2g", "area_percent_of_strongest": "<1", "kinetic_energy_and_motion": "O 100%; stretches W–O symmetrically"}, {"frequency_cm-1": 1019, "symmetry": "Ag", "area_percent_of_strongest": 100, "kinetic_energy_and_motion": "O 100%; stretches W–O symmetrically"}], "optical_modes_by_where_symmetry_allows_them": {"Raman": "25Ag + 26B1g + 25B2g + 26B3g", "infrared": "25B1u + 24B2u + 25B3u", "neither Raman nor infrared": "25Au"}, "mean_electronic_permittivity": 2.65}, "structure": {"cell": {"a": 14.05, "b": 10.05, "c": 10.158}, "sites": [["Y", "8d", 0.1179, 0.2508, 0.032], ["W", "4c", 0, 0.5256, 0.25], ["W", "8d", 0.143, 0.1085, 0.3844], ["O", "8d", 0.0329, 0.1802, 0.431], ["O", "8d", 0.0616, 0.3727, 0.8646], ["O", "8d", 0.0831, 0.4232, 0.1662], ["O", "8d", 0.139, 0.0658, 0.9121], ["O", "8d", 0.1627, 0.1394, 0.2145], ["O", "8d", 0.236, 0.18, 0.4794]], "relaxed_in": "r²SCAN", "starting_structure": "a calculated one from the Materials Project"}, "ground_state": {"method": "r²SCAN", "program": "dft", "energy_above_hull_meV_per_atom": 17, "magnetic_order": "none"}, "notes_on_the_results": {"notes": ["Its lines under 50 cm⁻¹ aren't counted among the strongest, in the shares or in the efficiencies. They lie close to the laser's own line, and their areas go nearly as the inverse square of an unsure frequency. As calculated, and in percent of the strongest line above 50 cm⁻¹, those areas are 2 at 30, under 1 at 32, 2 at 38, under 1 at 42, under 1 at 42 and under 1 at 43 cm⁻¹.", "In the vibration at 1019 cm⁻¹, with the largest move of an atom taken as 0.1 Å, the first-order changes of length include +0.08 to +0.10 Å for W–O (1.77 to 1.78 Å long) and −0.10 to −0.07 Å for Y–O (2.23 to 2.27 Å long, and changing most at 2.24).", "For the three strongest lines above 50 cm⁻¹, the sites with at least 15% of the kinetic energy are: O2 (22%), O3 (18%), O1 (16%), O6 (16%) and O4 (15%) in the Ag line at 1019 cm⁻¹; O4 (61%) and O6 (23%) in the Ag line at 836 cm⁻¹; O5 (61%) and O6 (25%) in the Ag line at 834 cm⁻¹. An element's sites are numbered in the structure's order.", "In its harmonic spectrum, by frozen waves, a mode at Γ or on the zone's boundary is too soft, beside the calculation's noise, to be sure of its frequency or that it's real.", "The remaining notes are on the crystal's structure and ground state.", "The crystal lies 17 meV per atom above another structure of this formula, one built by analogy in space group C2/c."]}, "run_times": {"this_property": ["r²SCAN DFPT Γ-point phonons, permittivity and Born charges with their ground state (68 atoms, 8 k-points, further k-points of its own for the field's response): 7.8 min on 16 vCPUs (AMD EPYC).", "r²SCAN DFPT Raman tensors and χ⁽²⁾ with their ground state (68 atoms, 2×2×2 k-mesh, further k-points of its own for the field's response): 9.0 min on 16 vCPUs (Intel Xeon).", "Together these used 4.5 vCPU-hours."]}}